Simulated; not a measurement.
{"what": "The passage of one Fe atom through monolayer GaSe with no defect.", "series": ["Metals through monolayer GaSe with no defect (the metal changes)", "Fe through openings in monolayer GaSe (the opening changes)", "Fe through sheets with no defect (the sheet changes)"], "method": "Plane-wave PAW DFT in our DFT code, with a smooth cutoff about 510 eV, Gaussian smearing of 0.01 eV, a dipole correction and a search for lower electronic states at each minimum and top. Structures, and every value that names no other method, are from r²SCAN+rVV10 on Γ alone, at its own lattice constant. The values of HSE06+rVV10, rev-vdW-DF2, RPBE are single points at those structures, and not their own minima or saddles. HSE06's rVV10 has our DFT code's own fitted damping. RPBE has no dispersion. Each value under energies includes the change that r²SCAN+rVV10 gave on a Γ-centred 3×3 k-mesh. The periodic cell is neutral, with one guest, and the sheet free-standing, with no substrate, metal film or field. Energies are static, with no zero-point or thermal terms, and with collinear spin and no spin–orbit coupling.", "search": "The learned potential PET-MAD-S 1.6 proposed the structures: it dropped the atom on up to ten spots of each face (or of one, where they're alike) and put it at 16 random places in the sheet, all within 2.8 Å of the cell's middle, and relaxed 3 ways through, of which 1 had its minima relaxed in DFT. The minima and tops given here were then relaxed in r²SCAN+rVV10, with every atom free and the cell fixed, the tops by a climbing elastic band. The atom was also dropped on any of the usual sites that those lacked in r²SCAN+rVV10 itself. The path is the lowest over all those hops, which may be joined through copies by symmetry. Hops that looked far lower than the highest weren't climbed. No search was made for a path on which one of the sheet's atoms goes on in the guest's place, so a lower route may exist. Bands were split at their relaxed dips, which then count as stops.", "lab_check": "The barriers are unchecked, as we found no measured one for a metal's passage through a known opening. Against related measurements, mostly on supported sheets or bulk crystals, r²SCAN+rVV10 missed two of our marks. Taking a top under the free atom's energy plus 0.3 eV as passable, it gave 4 of 5 reported outcomes (3 of them inferred with DFT's help), but not the only one that was blocked, Au at bilayer silica. For K on graphene it gave a binding 46% (0.46 eV) stronger, and a height just over 7% lower, than those on graphite, against marks of 25% and 7%. It met our marks on 6 bond lengths in graphene's holes (1.2% off on average; 4 are EXAFS fits of N-doped carbon powders) and on adatoms' sites and magnetism (5 of 6 right, but not Co's site).", "known_errors": "The search can miss a lower path or minimum. A second one, with other random starts and twice the effort, moved 5 of 58 random cases' barriers by over 0.1 eV: one down by 0.4 eV (53%), and four up by 8 to 14%. Another learned potential led DFT to a barrier over 0.1 eV lower in 2 of 27 (by 4 to 5%), and to such a deeper minimum in 1 of 28 (by 7% of its binding). Cells about twice as large moved 10 barriers by 0.05 eV on average (1.5% of their mean, but 45% of the smallest), and their binding energies by up to 7%, though the cases that depend most on the k-mesh weren't among them. In 4 cases VASP, on the same structures, differed by up to 0.02 eV in the barrier (at most 8%) and up to 0.13 eV in the binding energy (29% of that one).", "definitions": "A minimum counts if the guest has pulled none of the sheet's atoms from its place, or else only where no other was found. A landing is the lowest such one that an atom dropped from that side relaxed into, which can lie within the sheet, or at which the proposed paths stopped at over 2.9 Å from the middle on that side, if the way from there has the same top. A barrier is the path's top over that landing, so it leaves out the energy to get away again afterwards. The binding energy is the free atom's and the empty sheet's, less that of the deepest minimum that counts, which needn't lie on the path. A height is over the sheet's middle plane, as that lies about the atom. The solid metal is bcc Fe. An atom is out of its place if it has lost over half of its bonds or, except at a landing, if the guest has taken its site. Such exchanges weren't searched for, and can lie much deeper. Where the atom slides on from such a landing, over humps of under 0.1 eV, to a minimum that still lies over 0.2 Å on its side, that is the landing instead.", "empty_sheet": {"cell": "Ga32Se32", "unstrained_lattice_constant_A": 3.751, "faces_are_alike": true, "widest_straight_channel_radius_to_the_nuclei_A": 2.17, "cell_moment_muB": {"r²SCAN+rVV10": 0.0, "HSE06+rVV10": 0.0, "rev-vdW-DF2": 0.0, "RPBE": 0.0}, "highest_filled_and_lowest_empty_level_from_the_upper_vacuum_eV": {"r²SCAN+rVV10": [-6.15, -3.47], "HSE06+rVV10": [-6.45, -3.37]}}, "free_atom_moment_muB": {"r²SCAN+rVV10": 4.0, "HSE06+rVV10": 4.0, "rev-vdW-DF2": 4.0, "RPBE": 4.0}, "outcome": "From above the atom can stop at a height of 4.0 Å, but a way that never rises more than 0.1 eV above that leads on to a minimum that is 1.16 eV lower, in r²SCAN+rVV10 on the coarser k-mesh, if the spin changes freely. So that minimum is taken as the landing. A trap lies on the path, out of which the atom has to climb about 1.4 eV in r²SCAN+rVV10, more than the barrier from above.", "energies": {"barrier_from_above_eV": {"r²SCAN+rVV10": 0.56, "HSE06+rVV10": 0.46, "rev-vdW-DF2": 0.56, "RPBE": 0.63}, "binding_energy_eV": {"r²SCAN+rVV10": 2.92, "HSE06+rVV10": 1.95, "rev-vdW-DF2": 3.15, "RPBE": 2.5}, "top_over_the_free_atom_eV": {"r²SCAN+rVV10": -1.47, "HSE06+rVV10": -0.57, "rev-vdW-DF2": -1.76, "RPBE": -1.01}, "top_over_the_deepest_minimum_eV": {"r²SCAN+rVV10": 1.45, "HSE06+rVV10": 1.38, "rev-vdW-DF2": 1.4, "RPBE": 1.49}, "deepest_minimum_over_the_solid_metal_eV": {"r²SCAN+rVV10": 1.96}, "top_over_the_solid_metal_eV": {"r²SCAN+rVV10": 3.42}}, "agreement": {"barrier_from_above": "The 4 functionals span 0.17 eV (30% of r²SCAN+rVV10's value), and agree on the sign.", "binding_energy": "The 4 functionals span 1.20 eV (41% of r²SCAN+rVV10's value), and agree on the sign.", "top_over_the_free_atom": "The 4 functionals span 1.19 eV (81% of r²SCAN+rVV10's value), and agree on the sign."}, "landing_from_above": {"height_A": 2.33, "nearest_neighbours_A": {"Se": [2.37, 2.37, 2.38], "Ga": [2.43, 2.43, 2.44]}, "guest_hirshfeld_moment_muB": 2.22, "guest_bader_charge_e": 0.38, "largest_move_of_a_sheet_atom_A": 0.32, "cell_moment_muB": {"r²SCAN+rVV10": 2.0, "HSE06+rVV10": 2.0, "rev-vdW-DF2": 2.0, "RPBE": 2.0}, "highest_filled_and_lowest_empty_level_from_the_upper_vacuum_eV": {"r²SCAN+rVV10": [-5.17, -3.71], "HSE06+rVV10": [-5.39, -3.58]}}, "deepest_minimum": {"height_A": -0.0, "nearest_neighbours_A": {"Ga": [2.43, 2.43, 2.43, 2.43, 2.44, 2.44]}, "guest_hirshfeld_moment_muB": 1.98, "guest_bader_charge_e": 0.06, "largest_move_of_a_sheet_atom_A": 0.42, "cell_moment_muB": {"r²SCAN+rVV10": 2.0, "HSE06+rVV10": 2.0, "rev-vdW-DF2": 2.0, "RPBE": 2.0}, "highest_filled_and_lowest_empty_level_from_the_upper_vacuum_eV": {"r²SCAN+rVV10": [-5.26, -3.98], "HSE06+rVV10": [-5.68, -3.65]}}, "top_of_the_path": {"height_A": 1.28, "nearest_neighbours_A": {"Ga": [2.34, 2.34, 2.35], "Se": [2.54, 2.54, 2.54]}, "guest_hirshfeld_moment_muB": 2.2, "guest_bader_charge_e": 0.37, "largest_move_of_a_sheet_atom_A": 0.19, "cell_moment_muB": {"r²SCAN+rVV10": 2.0, "HSE06+rVV10": 2.0, "rev-vdW-DF2": 2.0, "RPBE": 2.0}, "highest_filled_and_lowest_empty_level_from_the_upper_vacuum_eV": {"r²SCAN+rVV10": [-4.83, -3.82], "HSE06+rVV10": [-5.08, -3.69]}, "energy_of_bending_the_sheet_alone_eV": 0.55}, "path": {"about": "From above to below, in r²SCAN+rVV10, without the finer mesh. Energies count from the landing from above, and the images' include the smearing's entropy.", "steps": [{"minimum_eV": 0.0, "height_A": 2.33, "nearest_neighbours_A": {"Se": [2.37, 2.37, 2.38], "Ga": [2.43, 2.43, 2.44]}}, {"hop": "climbed", "top_eV": 0.51, "images_height_A": [2.33, 1.83, 1.28, 0.62], "images_eV": [0.0, 0.24, 0.51, 0.12], "images_cell_moment_muB": [2.0, 2.0, 2.0, 2.0]}, {"minimum_eV": 0.08, "height_A": 0.54, "nearest_neighbours_A": {"Ga": [2.36, 2.37, 2.37, 2.58, 2.6, 2.61]}}, {"hop": "climbed", "top_eV": 0.39, "images_height_A": [0.54, 0.51, 0.23, -0.0, -0.0, -0.0], "images_eV": [0.08, 0.15, 0.39, 0.18, -0.44, -0.92], "images_cell_moment_muB": [2.0, 2.0, 2.0, 2.0, 2.0, 2.0]}, {"minimum_eV": -0.92, "height_A": -0.0, "nearest_neighbours_A": {"Ga": [2.43, 2.43, 2.43, 2.43, 2.44, 2.44]}}, {"hop": "climbed", "top_eV": 0.39, "images_height_A": [-0.0, -0.01, -0.01, -0.23, -0.53], "images_eV": [-0.92, -0.44, 0.15, 0.39, 0.08], "images_cell_moment_muB": [2.0, 2.0, 2.0, 2.0, 2.0]}, {"minimum_eV": 0.08, "height_A": -0.53, "nearest_neighbours_A": {"Ga": [2.36, 2.36, 2.37, 2.58, 2.58, 2.61]}}, {"hop": "climbed", "top_eV": 0.51, "images_height_A": [-0.5, -0.68, -1.28, -1.96, -2.33], "images_eV": [0.15, 0.17, 0.51, 0.16, 0.0], "images_cell_moment_muB": [2.0, 2.0, 2.0, 2.0, 2.0]}, {"minimum_eV": 0.0, "height_A": -2.33, "nearest_neighbours_A": {"Se": [2.37, 2.37, 2.38], "Ga": [2.43, 2.43, 2.44]}}]}, "structures": {"about": "Cartesian positions in Å, from r²SCAN+rVV10, of the guest and of 24 of the sheet's atoms about its way.", "cell": [[15.003, 0.0, 0.0], [-7.501, 12.993, 0.0], [0.0, 0.0, 19.0]], "empty": ["Ga 0.00 2.17 1.22", "Ga 0.00 2.17 -1.22", "Se 1.88 1.08 2.37", "Se 1.88 1.08 -2.37", "Se 0.00 4.33 2.37", "Se 0.00 4.33 -2.37", "Ga 1.88 -1.08 1.22", "Ga 1.88 -1.08 -1.22", "Se 3.75 -2.17 2.37", "Se 3.75 -2.17 -2.37", "Ga 3.75 2.17 1.22", "Ga 3.75 2.17 -1.22", "Se -3.75 -2.17 2.37", "Se -3.75 -2.17 -2.37", "Ga -3.75 2.17 1.22", "Ga -3.75 2.17 -1.22", "Se -1.88 1.08 2.37", "Se -1.88 1.08 -2.37", "Ga 0.00 -4.33 1.22", "Ga 0.00 -4.33 -1.22", "Ga -1.88 -1.08 1.22", "Ga -1.88 -1.08 -1.22", "Se 0.00 -2.17 2.37", "Se 0.00 -2.17 -2.37"], "landing_from_above": ["Fe -0.01 0.00 2.39", "Ga 0.00 2.14 1.23", "Ga 0.00 2.19 -1.21", "Se 2.05 1.17 2.62", "Se 1.86 1.07 -2.37", "Se 0.00 4.32 2.37", "Se 0.00 4.34 -2.39", "Ga 1.86 -1.07 1.23", "Ga 1.89 -1.09 -1.21", "Se 3.74 -2.16 2.37", "Se 3.76 -2.17 -2.39", "Ga 3.77 2.18 1.19", "Ga 3.74 2.16 -1.24", "Se -3.74 -2.16 2.37", "Se -3.76 -2.17 -2.40", "Ga -3.77 2.18 1.19", "Ga -3.74 2.16 -1.24", "Se -2.05 1.18 2.63", "Se -1.86 1.07 -2.37", "Ga 0.00 -4.35 1.19", "Ga 0.00 -4.32 -1.24", "Ga -1.85 -1.07 1.23", "Ga -1.89 -1.09 -1.21", "Se 0.01 -2.36 2.62", "Se 0.00 -2.15 -2.37"], "deepest_minimum": ["Fe -1.80 1.04 0.00", "Ga -0.11 2.15 1.34", "Ga -0.11 2.15 -1.35", "Se 1.87 1.10 2.35", "Se 1.87 1.10 -2.35", "Se 0.00 4.35 2.39", "Se 0.00 4.35 -2.39", "Ga 1.87 -1.08 1.21", "Ga 1.86 -1.08 -1.21", "Se 3.74 -2.16 2.37", "Se 3.74 -2.16 -2.37", "Ga 3.76 2.18 1.21", "Ga 3.76 2.18 -1.21", "Se -3.76 -2.18 2.39", "Se -3.76 -2.18 -2.39", "Ga -3.60 2.08 1.30", "Ga -3.60 2.08 -1.30", "Se -1.86 1.07 2.80", "Se -1.86 1.07 -2.80", "Ga -0.01 -4.35 1.21", "Ga -0.01 -4.35 -1.21", "Ga -1.91 -0.98 1.34", "Ga -1.91 -0.98 -1.35", "Se -0.02 -2.17 2.35", "Se -0.02 -2.17 -2.35"], "top_of_the_path": ["Fe 0.00 0.00 1.32", "Ga 0.00 2.34 1.27", "Ga 0.00 2.18 -1.20", "Se 1.95 1.13 2.49", "Se 1.86 1.08 -2.37", "Se 0.00 4.41 2.43", "Se 0.00 4.33 -2.41", "Ga 2.03 -1.17 1.26", "Ga 1.89 -1.09 -1.21", "Se 3.82 -2.20 2.43", "Se 3.76 -2.17 -2.41", "Ga 3.73 2.16 1.20", "Ga 3.74 2.16 -1.23", "Se -3.82 -2.20 2.44", "Se -3.75 -2.17 -2.41", "Ga -3.73 2.16 1.20", "Ga -3.74 2.16 -1.23", "Se -1.95 1.13 2.49", "Se -1.86 1.08 -2.37", "Ga 0.00 -4.31 1.20", "Ga 0.00 -4.32 -1.23", "Ga -2.03 -1.17 1.27", "Ga -1.89 -1.09 -1.20", "Se 0.00 -2.25 2.49", "Se 0.00 -2.15 -2.37"]}, "run_times": ["relaxation with r²SCAN+rVV10 in our DFT code (4 atoms): 10 s on 8 vCPUs (AMD EPYC).", "starting structures, relaxed by the learned potential PET-MAD-S 1.6 (64 atoms): 26 s on 4 vCPUs (AMD EPYC).", "r²SCAN+rVV10 relaxations in our DFT code, with searches for lower electronic states, 14 runs (64 to 65 atoms): 45 to 1,802 s each on 16 vCPUs (AMD EPYC, Intel Xeon, Intel Xeon 6975P-C).", "a search for resting places and paths, by the learned potential PET-MAD-S 1.6 (65 atoms): 180 s on 8 vCPUs (Intel Xeon).", "r²SCAN+rVV10 climbing elastic band in our DFT code, with a search for lower electronic states at its top, 5 runs (65 atoms): 1,141 to 10,658 s each on 16 vCPUs (AMD EPYC, Intel Xeon).", "single points in our DFT code, with searches for lower electronic states, by r²SCAN+rVV10, rev-vdW-DF2, RPBE, 5 runs (1 to 65 atoms): 298 to 2,799 s each on 16 vCPUs (AMD EPYC, Intel Xeon).", "HSE06+rVV10 single point in our DFT code, started from r²SCAN+rVV10's, with searches for lower electronic states, 2 runs (65 atoms): 32 to 42 s each on one H100.", "HSE06+rVV10 single point in our DFT code, started from r²SCAN+rVV10's, with searches for lower electronic states (65 atoms): 2,813 s on 16 vCPUs (Intel Xeon).", "single points in our DFT code, with searches for lower electronic states, by r²SCAN+rVV10 (64 atoms): 38 s on 16 vCPUs (AMD EPYC).", "HSE06+rVV10 single point in our DFT code, started from r²SCAN+rVV10's, with searches for lower electronic states, 2 runs (1 to 64 atoms): 28 s each on one H200.", "r²SCAN+rVV10 relaxation of the solid metal in our DFT code (1 atoms): 9 s on 8 vCPUs (AMD EPYC)."]}